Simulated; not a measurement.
{"material": "amorphous Sn₄₂In₃₃Zn₂₅ oxide", "family": "amorphous oxide semiconductors", "design": {"base": "Sn", "second": "Zn", "second_percent": 25, "third": "In", "third_percent": 33, "fourth": null, "fourth_percent": 0}, "nominal_atomic_percent": {"In": 12.77, "O": 61.32, "Sn": 16.25, "Zn": 9.67}, "method": "One cell of this glass, which learned potentials quenched from the melt and DFT then relaxed. One cell's values scatter about the glass's. Springs kept the hot anions from pairing. So fast a quench leaves more disorder than a real glass has, and the composition may really crystallise or unmix. VASP then calculated the cells in r²SCAN+rVV10 at one k-point, without spin. A cell counts as relaxed if no force is over 0.15 eV/Å. A learned potential proposes how the ions follow a strain or a field, and directions in which it slides are pinned. That can leave one cell's modulus a fifth too high. The moduli are Voigt's averages, an upper bound. Neighbours are counted within 1.32 times the cation's usual distance to its three nearest anions, and their means are over the cations. The mean bond length averages each kind of bond's median. The formation energy is from the elements' crystals and molecules, whose runs had their own cutoff and k-meshes, with no correction. The electrons' responses are plain r²SCAN's. ε∞ is from our DFT code, by perturbation theory on a 3×3×3 mesh, with the cells as VASP had relaxed them. The ions' part of κ is VASP's, with Born charges from a finite field at one k-point. The spectrum is VASP's, of independent electrons on a 3×3×3 mesh, with the empty bands raised by HSE06's shift. Tauc's line is fitted where α is 30,000 to 200,000 per cm, and no gap is given where it ends well below the cells' lowest transitions. The index is at 633 nm, from our DFT code's ε∞, with that spectrum's dispersion.", "check_against_measurements": {"summary": "Against measurements on dense films and bulk glasses of oxides and oxynitrides, this method's mean error, and its root-mean-square error in a change, were: density 1% low and 5% (45 cases); Young's modulus 18% low and 21% (29 cases); index 1% high and 3% (34 cases); dielectric constant κ 3% low and 37% (76 cases); Tauc gap 13% low and 23% (31 cases, and 1 with no value). Over amorphous materials of all sorts, they were 1% high and 2% for 50 bond lengths, and 1% high and 13% for 53 coordination numbers. No formation energy or thermal conductivity was compared. Those cases had ε∞ from VASP's finite field at one k-point, so the index and κ with our DFT code's ε∞ haven't been compared with measurements.", "properties": {"density": {"bar": "met", "least_change_taken_as_resolved": "12%"}, "Young's modulus": {"bar": "missed, with an error in a change of 21% (23% among films), against a bar of 11% and 64% for predicting no change", "least_change_taken_as_resolved": "26%"}, "refractive index": {"bar": "missed, with an error in a change of 4.1% among films, against a bar of 3.5% and 19% for predicting no change", "least_change_taken_as_resolved": "7%"}, "dielectric constant κ": {"bar": "missed, with an error in a change of 37% (45% among films), against a bar of 15% and 90% for predicting no change", "least_change_taken_as_resolved": "57%"}, "mean bond length": {"bar": "missed, with an error in a change of 2.7% among films, against a bar of 2% and 22% for predicting no change", "least_change_taken_as_resolved": "4%"}, "mean coordination number": {"bar": "missed, with an error in a change of 13% (15% among films), against a bar of 10% and 69% for predicting no change", "least_change_taken_as_resolved": "17%"}}}, "atoms_in_the_cell": {"In": 12, "O": 60, "Sn": 16, "Zn": 10}, "density_g_per_cm3": 6.426, "youngs_modulus_gpa": 109.785, "mean_coordination": 5.342, "mean_bond_length_angstrom": 2.086, "formation_energy_ev_per_atom": -1.708, "static_dielectric_constant": 14.537, "refractive_index": 2.151, "bulk_modulus_gpa": 101.622, "shear_modulus_gpa": 41.587, "electronic_dielectric_constant": 4.359, "hse06_gap_between_levels_at_gamma_ev": 2.067, "failures": [], "structure_from_the_learned_potential": {"cubic_cell_side_angstrom": 10.826, "positions_angstrom": {"In": [[1.76, 5.938, 7.3], [9.189, 0.53, 8.779], [7.541, 6.97, 0.454], [8.415, 4.226, 2.906], [10.632, 2.63, 0.441], [2.919, 7.75, 10.186], [10.222, 7.294, 3.025], [5.377, 4.473, 1.738], [8.721, 2.325, 6.212], [4.379, 8.088, 7.09], [8.205, 4.007, 9.274], [10.733, 6.172, 10.193]], "O": [[4.777, 8.736, 0.048], [6.081, 8.724, 8.297], [6.125, 0.283, 0.174], [7.718, 2.209, 2.52], [10.772, 9.475, 5.364], [4.442, 1.572, 4.847], [5.506, 6.281, 7.273], [0.412, 1.509, 4.413], [8.52, 0.678, 4.816], [4.824, 8.819, 5.112], [2.318, 7.814, 3.354], [8.749, 2.084, 10.205], [0.682, 1.577, 9.547], [8.701, 6.104, 3.825], [9.712, 4.504, 10.684], [6.257, 3.542, 8.744], [8.621, 8.774, 3.51], [3.889, 5.743, 2.443], [5.661, 6.357, 4.656], [4.513, 3.715, 6.662], [9.647, 7.289, 0.871], [7.61, 1.334, 7.733], [1.782, 6.177, 0.52], [3.45, 6.189, 8.903], [4.394, 4.143, 10.711], [9.539, 0.536, 1.38], [0.534, 5.498, 3.262], [0.184, 9.102, 2.345], [3.395, 9.247, 8.637], [0.007, 6.969, 6.383], [10.355, 1.291, 7.084], [3.749, 10.121, 2.397], [1.03, 7.364, 8.903], [1.251, 4.516, 8.839], [1.755, 9.363, 0.074], [4.877, 0.464, 7.741], [6.977, 6.001, 9.547], [7.271, 5.16, 1.376], [7.752, 7.934, 5.924], [7.599, 9.0, 0.833], [1.015, 9.997, 7.756], [6.057, 10.815, 3.347], [10.241, 3.098, 2.465], [6.265, 4.09, 3.748], [6.716, 2.722, 5.701], [4.886, 2.465, 2.025], [9.135, 7.156, 8.739], [1.214, 4.114, 6.145], [9.423, 3.824, 4.902], [5.739, 7.907, 2.6], [10.044, 9.746, 9.812], [2.405, 3.603, 3.717], [2.452, 10.114, 5.186], [3.533, 0.759, 10.135], [7.771, 5.311, 6.726], [2.134, 1.749, 6.922], [1.875, 3.375, 0.829], [2.883, 7.092, 5.968], [8.975, 9.708, 7.385], [9.608, 3.651, 7.767]], "Sn": [[8.74, 9.606, 5.346], [0.663, 2.898, 7.815], [7.321, 7.135, 7.776], [5.089, 10.202, 9.416], [0.964, 0.328, 5.973], [6.051, 2.042, 3.646], [5.696, 9.67, 1.623], [5.772, 2.137, 7.437], [1.899, 10.701, 9.413], [10.454, 8.458, 7.915], [6.025, 4.803, 5.794], [2.099, 4.938, 2.151], [4.176, 10.517, 4.32], [9.631, 9.426, 0.922], [4.167, 7.281, 3.807], [0.477, 3.54, 4.247]], "Zn": [[3.097, 2.941, 5.55], [2.656, 4.667, 10.123], [3.746, 2.25, 0.494], [7.196, 7.443, 3.992], [2.057, 9.301, 2.019], [9.569, 1.161, 3.22], [1.499, 8.26, 5.112], [9.391, 5.736, 5.757], [7.671, 1.31, 0.783], [5.168, 5.164, 9.026]]}}, "structure_relaxed_by_dft": {"cubic_cell_side_angstrom": 10.812, "positions_angstrom": {"In": [[1.766, 5.925, 7.291], [9.152, 0.519, 8.766], [7.516, 6.968, 0.479], [8.416, 4.227, 2.898], [10.612, 2.604, 0.445], [2.902, 7.748, 10.173], [10.211, 7.297, 3.024], [5.372, 4.464, 1.749], [8.703, 2.331, 6.215], [4.373, 8.073, 7.074], [8.188, 4.013, 9.28], [10.711, 6.16, 10.187]], "O": [[4.77, 8.722, 0.043], [6.093, 8.73, 8.27], [6.117, 0.292, 0.167], [7.722, 2.201, 2.52], [10.751, 9.47, 5.325], [4.444, 1.57, 4.856], [5.498, 6.276, 7.262], [0.42, 1.514, 4.413], [8.497, 0.682, 4.813], [4.832, 8.807, 5.108], [2.307, 7.805, 3.34], [8.73, 2.082, 10.183], [0.692, 1.574, 9.541], [8.693, 6.102, 3.812], [9.707, 4.485, 10.685], [6.246, 3.545, 8.724], [8.598, 8.773, 3.49], [3.88, 5.734, 2.439], [5.639, 6.338, 4.642], [4.495, 3.719, 6.654], [9.627, 7.28, 0.877], [7.573, 1.306, 7.716], [1.778, 6.171, 0.516], [3.444, 6.188, 8.887], [4.392, 4.136, 10.708], [9.564, 0.557, 1.367], [0.539, 5.503, 3.266], [0.182, 9.104, 2.341], [3.394, 9.235, 8.616], [0.02, 6.965, 6.368], [10.334, 1.281, 7.075], [3.749, 10.11, 2.398], [1.032, 7.354, 8.896], [1.251, 4.506, 8.831], [1.742, 9.383, 0.064], [4.86, 0.453, 7.71], [6.959, 6.007, 9.546], [7.27, 5.134, 1.357], [7.751, 7.902, 5.912], [7.588, 9.005, 0.83], [1.011, 9.972, 7.734], [6.062, 10.793, 3.347], [10.24, 3.108, 2.463], [6.273, 4.087, 3.743], [6.7, 2.724, 5.7], [4.888, 2.447, 2.032], [9.132, 7.123, 8.722], [1.209, 4.098, 6.144], [9.407, 3.825, 4.9], [5.725, 7.883, 2.577], [10.008, 9.717, 9.789], [2.411, 3.606, 3.719], [2.454, 10.098, 5.178], [3.545, 0.766, 10.106], [7.764, 5.294, 6.723], [2.137, 1.732, 6.94], [1.875, 3.355, 0.834], [2.885, 7.066, 5.943], [8.962, 9.684, 7.366], [9.588, 3.638, 7.776]], "Sn": [[8.72, 9.59, 5.33], [0.657, 2.885, 7.816], [7.312, 7.124, 7.77], [5.098, 10.187, 9.393], [0.963, 0.323, 5.963], [6.057, 2.037, 3.653], [5.694, 9.661, 1.618], [5.747, 2.134, 7.425], [1.915, 10.699, 9.371], [10.439, 8.442, 7.914], [6.017, 4.801, 5.794], [2.094, 4.93, 2.143], [4.18, 10.504, 4.323], [9.62, 9.423, 0.918], [4.153, 7.271, 3.8], [0.477, 3.544, 4.244]], "Zn": [[3.082, 2.937, 5.55], [2.656, 4.652, 10.11], [3.734, 2.237, 0.507], [7.181, 7.427, 3.978], [2.048, 9.311, 2.014], [9.555, 1.165, 3.218], [1.487, 8.239, 5.105], [9.377, 5.741, 5.745], [7.653, 1.323, 0.78], [5.151, 5.163, 9.029]]}}, "run_times": ["r²SCAN response to a field in our DFT code, 4 runs (96 to 101 atoms): 26 to 31 s each on one H100."]}